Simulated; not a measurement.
{"formula": "Be3Al2Si6O18", "space_group": "P6/mcc", "property": "the electronic and static permittivities, Born charges and optical vibrations at Γ", "method": {"name": "the dielectric response, starting from the crystal as relaxed in r²SCAN", "program": "our DFT code", "run_in": "r²SCAN", "as_run": ["Our DFT code calculated the response to a field and the vibrations at Γ by perturbation theory in r²SCAN, for the relaxed crystal."], "by_quantity": ["birefringence: r²SCAN, of the electrons alone, at long wavelengths; in size", "refractive index: r²SCAN, of the electrons alone, at long wavelengths"], "in_general": "Perturbation theory gives the electronic permittivity and, except in most magnets, the Born charges. Where it can't take the ground state's functional, another stands in. Harmonic vibrations give the ions' part. Against measurements, r²SCAN's electronic permittivity was typically 5% off (HSE06's 2%), at worst 31% high or 66% low, and the top frequency 3%. Across 120 crystals, r²SCAN's static permittivity was typically 4% off below 20, and 21% above. Our DFT code gives the electrons' response and force constants. A repeat uses VASP. Our own scripts take slopes where runs give only forces or Berry phases, impose symmetry and sum rules, find the modes, and apply Gonze and Lee's formulas."}, "notes": ["Our DFT code calculated the response to a field and the vibrations at Γ by perturbation theory in r²SCAN, for the relaxed crystal."], "values": {"electronic_permittivity": 2.42, "static_permittivity": 5.3, "refractive_index": 1.556, "birefringence": 0.002, "lowest_optical_vibration_at_Γ_in_cm⁻¹": 131, "highest_vibration_at_Γ_without_the_longitudinal_shift_in_cm⁻¹": 1258, "highest_vibration_at_Γ_with_the_longitudinal_shift_in_cm⁻¹": 1296}, "structure": {"cell": {"a": 9.215, "c": 9.212}, "sites": [["Be", "6f", 0.5, 0, 0.25], ["Al", "4c", "1/3", "2/3", 0.25], ["Si", "12l", 0.1157, 0.3881, 0], ["O", "12l", 0.0738, 0.7633, 0], ["O", "24m", 0.1453, 0.4991, 0.1454]], "relaxed_in": "r²SCAN", "starting_structure": "a measured one from the Crystallography Open Database"}, "notes_on_the_results": {"notes": ["Electronic permittivity ε∞, with the ions held: 2.42 in the plane of a and b and 2.42 along c, with a mean of 2.42. Well below the gap and above the vibrations, the mean gives a refractive index of 1.556, and the birefringence is 0.002, with the lower index for a field along c.", "Born charges in e, as means over directions: Be +1.89 (principal values +1.30, +2.15 and +2.22), Al +3.03, Si +3.36 (principal values +3.03, +3.11 and +3.95), O1 −1.78 (principal values −3.22, −1.06 and −1.05), O2 −1.77 (principal values −2.39, −1.81 and −1.10).", "Static permittivity, with the ions free and the cell held: 5.18 in the plane of a and b and 5.41 along c, with a mean of 5.26. Of the 2.84 that the ions add to the mean, 0.66 comes from the vibration at 485 cm⁻¹ (kinetic energy 64% O, 18% Si and 16% Al), 0.31 from that at 513 cm⁻¹ (67% O, 18% Al and 12% Si) and 0.27 from that at 423 cm⁻¹ (69% O, 18% Be and 11% Si). The lowest vibration that adds 0.1 or more is at 363 cm⁻¹ (71% Al and 22% O), and adds 0.23. The polar vibrations' mean frequency, weighted by what each adds and taken over inverse squares, is 502 cm⁻¹. That leaves out those under 257 cm⁻¹, which together add only 0.06.", "Optical vibrations at Γ, without the longitudinal shift, run from 131 to 1258 cm⁻¹, and number 171. The lowest one's kinetic energy is 81% O and 10% Al, and the highest one's 80% O and 16% Si. With the field that a long polar wave brings, the highest frequency in any direction is 1296 cm⁻¹, and that vibration's kinetic energy is 71% O and 27% Si."]}, "run_times": {"this_calculation": ["Our DFT code, r²SCAN DFPT Γ-point phonons, permittivity and Born charges with their ground state (58 atoms, 3×3×3 k-mesh): 8.7 min on 16 vCPUs (AMD EPYC)."]}}